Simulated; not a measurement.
{"formula": "Sr2Sc2Bi2P", "space_group": "I4/mmm", "property": "Bader charges", "method": {"name": "r²SCAN+rVV10, with Bader's analysis of the density", "program": "our DFT code", "known_error": "In our tests on over 100 crystals, our DFT code's and VASP's mean charges of an element differed by 0.01 e in the median, and by about 0.3 e at most, in perchlorates, where our DFT code's match a calculation with all the electrons."}, "notes": ["A Bader charge is not an oxidation state: in a salt it's usually smaller, and in an alloy it also counts how the atoms share the space.", "Our own script averages the atoms' charges, and gives any maximum of the density on a bond between two like atoms of a non-metal or metalloid to those atoms.", "Electrons between the atoms, as in an electride, count as an atom's unless the density has a maximum there.", "The values leave out spin–orbit coupling."], "values": {"mean_charges_e": {"Sr": 1.38, "Sc": 1.54, "Bi": -1.87, "P": -2.08}, "mean_basin_volumes_Å3": {"Sr": 22.4, "Sc": 12.7, "Bi": 55.1, "P": 28.6}}, "structure": {"cell": {"a": 4.951, "c": 17.056}, "sites": [["Sr", "4e", 0, 0, 0.1723], ["Sc", "4c", 0, 0.5, 0], ["Bi", "4e", 0, 0, 0.3743], ["P", "2a", 0, 0, 0]], "relaxed_in": "r²SCAN+rVV10", "starting_structure": "a calculated one from the Alexandria database"}, "ground_state": {"method": "r²SCAN+rVV10", "program": "our DFT code", "energy_above_hull_meV_per_atom": 33, "magnetic_order": "none"}, "run_times": {"this_property": ["Our DFT code, r²SCAN+rVV10 single point with Bader charges (7 atoms, 392 k-points): 22 s on 4 vCPUs (AMD EPYC)."]}}